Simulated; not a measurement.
{"material": "amorphous SiO₂/largely crystalline HfO₂ with an oxide layer of 50% Dy and 50% Ra", "family": "dipole layers between amorphous silica and largely crystalline hafnia", "design": {"dopant": "Dy", "codopant": "Ra", "share": 50}, "added_cations_1e14_per_cm2": {"Dy": 3.63, "Ra": 3.63}, "method": "Learned potentials made this structure. NEP89 quenched the two films, and PET-MAD relaxed them, and then, with every mass set to 25 u, melted the middle of the stack at 5000 K, held it at 3200 K for 4.5 ps, cooled it to 1400 K in 9 ps and then to 100 K, and relaxed it. r²SCAN in our DFT code at 500 eV (PAW, Γ point, dipole correction) then relaxed it for up to 12 steps, towards 0.12 eV/Å. Atoms tagged 0 stayed where the potentials put them, and those tagged 2 moved as one body. The undoped stacks' and crystalline oxides' values were calculated beforehand in our DFT code, with the same PAW files. A threshold shift is the vacuum step of a blank, which is the same stack with a layer of HfO₂, less this stack's. The learned potential is poor for open 4f shells, so it melted Y in place of Dy, and only the DFT relaxation tells the two apart. There Dy is trivalent, with its 4f electrons held in the core, so their levels are left out of the gap.", "check_against_measurements": "This method missed its check: for six elements, differences between mean shifts were 0.32 V off, where 0.25 was allowed and predicting no change gives 0.44. That supports a large change's direction, and not its size. The other quantities are unchecked. Measured with Dy alone, in other stacks: about −0.25 V from a 1 nm cap, of which an unknown share reached the interface (Van Elshocht et al., Journal of Vacuum Science and Technology B 27, 209, 2009). No measured shift was compared for Ra.", "limits": "There is no silicon channel, gate metal or fixed charge, and the layer was put at the interface by hand. The potentials have no explicit long-range electrostatics. PET-MAD's energies favour large dipoles more than r²SCAN's do, so it probably exaggerates differences between layers. The slab's free faces can set its gap. The melt's height is fixed by an assumed volume for each oxide, which the added thickness mostly repeats.", "note": "This is one small glass. Its step scatters from glass to glass by 0.6 to 1.2 V, depending on the layer, so only the mean of many is a prediction. A state's shares are as our DFT code divides it among the atoms, and another division would give other shares.", "caution": "Some of these results are doubtful; see the notes after them.", "zero_of_the_shifts": "The blank only adds HfO₂ to HfO₂, which should shift nothing, yet its vacuum step lies 0.26 ± 0.05 V from that of the stack with no layer, for an unknown cause. So the zero of these shifts is unsure by about that much, and those from the blank were mostly more negative than the measured ones.", "threshold_shift_of_all_cells_V": {"mean": -0.805, "standard_error": 0.084, "cells": 126, "mean_from_the_stack_with_no_layer": -0.534}, "r2SCAN": {"vacuum_step_hafnia_less_silica_eV": -0.243, "slab_gap_eV": 3.986, "highest_filled_state_shares": {"O": 0.95, "Si": 0.0, "Hf": 0.04, "Ra": 0.0, "Dy": 0.01}, "lowest_empty_state_shares": {"O": 0.57, "Si": 0.05, "Hf": 0.26, "Ra": 0.07, "Dy": 0.04}, "threshold_shift_V": -1.587, "largest_force_left_eV_per_angstrom": 0.042, "dopants": {"Dy": {"effective_coordination_number": 5.71, "oxygen_bond_angstrom": 2.289, "share_of_its_oxygens_on_Si": 0.57, "share_of_its_oxygens_on_Hf": 0.52}, "Ra": {"effective_coordination_number": 6.45, "oxygen_bond_angstrom": 2.845, "share_of_its_oxygens_on_Si": 0.31, "share_of_its_oxygens_on_Hf": 0.81}}, "Si_O_Si_bridges": 41, "oxygens_on_one_Si": 14, "O_O_bonds": 0}, "structure_from_the_learned_potentials": {"cell_angstrom": [10.5, 10.5, 29.0], "elements": "O O Si O O Si O O O O Si Si O Si O O Si Si Si O Si O O O Si Si O O O O Si Si O O O O Si O O O O O Si O Si Si O Si O O O O Si O O O O O O O O Si O Si Si Si O O Si O O O O O Hf O O O O O O Hf Hf Hf Hf O Hf Hf O O O O O O O Hf O Hf O O O O O O Hf O Hf Hf O O Hf O Hf O O O O O Hf Hf Hf O O Hf O O O Hf O O O Hf Hf O O Hf O O O O Hf Hf O O Ra Dy O Dy O O O O Ra O O Ra O Dy O Dy Ra O", "tags": "100111001101111001110010100101000110100000010100001100010110011111110101211221212111122111112222212112211222112221221111111122221112212212112222111111111111111111", "positions_angstrom": [[9.69, 1.482, 13.187], [4.109, 6.675, 7.135], [1.584, 4.051, 7.658], [4.737, 1.168, 12.388], [10.245, 5.465, 10.56], [1.38, 5.45, 10.399], [2.352, 7.379, 5.382], [8.678, 5.124, 7.275], [9.229, 9.41, 12.184], [8.755, 3.519, 9.359], [1.629, 8.667, 6.102], [8.911, 4.574, 10.566], [7.286, 1.562, 11.934], [1.451, 8.48, 9.322], [7.751, 9.685, 18.424], [1.655, 8.47, 7.729], [7.398, 9.168, 8.191], [8.891, 1.775, 11.82], [6.178, 0.476, 12.492], [2.432, 9.77, 9.684], [3.836, 0.393, 5.96], [2.869, 3.189, 7.19], [8.411, 6.097, 14.494], [0.127, 3.354, 7.494], [5.149, 8.719, 11.003], [7.943, 5.652, 5.911], [7.91, 9.407, 5.091], [0.02, 8.989, 9.88], [6.96, 10.434, 7.271], [1.777, 7.016, 10.007], [5.672, 6.67, 7.555], [6.789, 10.482, 5.65], [5.194, 10.15, 5.41], [6.32, 9.506, 11.852], [5.764, 10.417, 16.466], [5.534, 3.272, 6.316], [6.568, 9.71, 15.244], [0.074, 8.82, 5.614], [6.182, 8.06, 8.251], [6.534, 6.389, 6.224], [7.602, 4.289, 5.039], [2.514, 9.981, 5.708], [3.943, 3.288, 5.961], [3.41, 1.508, 10.109], [9.007, 8.393, 5.817], [4.747, 1.156, 16.604], [3.984, 0.674, 7.566], [2.973, 6.073, 6.129], [8.116, 2.613, 6.942], [3.692, 1.853, 5.206], [2.001, 4.622, 11.648], [1.802, 4.432, 9.209], [9.042, 3.619, 7.79], [3.614, 4.779, 5.307], [7.008, 1.477, 5.006], [5.588, 7.196, 10.609], [8.846, 6.849, 5.264], [4.935, 9.789, 9.719], [7.638, 5.533, 10.645], [8.65, 8.45, 7.416], [5.913, 5.393, 8.523], [3.735, 0.247, 9.141], [2.279, 2.123, 13.121], [3.08, 2.453, 14.527], [9.284, 9.758, 10.603], [6.057, 5.677, 10.187], [9.127, 3.46, 11.809], [5.26, 4.561, 10.991], [7.038, 2.917, 5.776], [7.962, 9.511, 9.671], [1.665, 5.462, 6.88], [3.842, 1.167, 15.212], [0.446, 6.025, 23.988], [4.108, 3.614, 14.102], [2.603, 7.864, 19.65], [8.086, 7.766, 21.979], [5.366, 0.771, 22.174], [1.881, 2.904, 15.586], [8.131, 2.514, 23.933], [4.253, 9.331, 20.348], [0.441, 2.525, 23.993], [7.335, 7.022, 15.802], [10.318, 6.399, 15.184], [8.618, 3.999, 19.647], [2.844, 4.303, 19.89], [0.439, 9.527, 23.994], [6.838, 4.265, 23.56], [10.468, 6.228, 18.416], [0.699, 8.107, 18.419], [8.118, 9.288, 15.511], [8.879, 7.035, 17.155], [4.31, 2.695, 20.368], [8.086, 4.263, 21.975], [8.131, 9.511, 23.939], [5.366, 4.27, 22.17], [1.588, 7.776, 23.565], [0.116, 0.773, 22.177], [3.723, 0.702, 19.794], [2.836, 7.782, 21.978], [0.911, 5.584, 13.882], [4.006, 6.082, 20.368], [8.086, 0.762, 21.981], [5.366, 7.774, 22.172], [9.44, 2.299, 20.419], [10.059, 10.019, 13.988], [0.114, 7.775, 22.178], [4.25, 2.521, 22.46], [6.837, 7.766, 23.564], [1.4, 9.934, 13.488], [5.527, 2.54, 16.781], [1.586, 0.775, 23.568], [8.136, 6.01, 23.934], [9.502, 2.52, 22.462], [1.884, 2.378, 19.716], [5.69, 2.519, 23.988], [2.882, 9.527, 23.938], [3.573, 7.752, 18.003], [0.957, 5.849, 16.685], [5.697, 3.056, 18.803], [0.541, 0.863, 19.965], [0.113, 2.508, 16.655], [9.305, 5.88, 20.098], [0.076, 8.373, 15.236], [7.86, 0.694, 19.66], [2.837, 4.273, 21.974], [2.887, 6.026, 23.929], [2.884, 2.528, 23.936], [9.504, 6.019, 22.462], [6.728, 4.638, 19.38], [3.669, 0.835, 17.761], [1.625, 5.887, 19.528], [9.5, 9.522, 22.465], [6.835, 0.766, 23.565], [9.532, 9.966, 20.332], [5.693, 6.019, 23.984], [4.254, 6.022, 22.456], [7.701, 2.424, 18.563], [0.116, 4.27, 22.176], [5.829, 0.999, 19.467], [10.208, 1.02, 18.168], [1.591, 4.273, 23.563], [4.249, 9.523, 22.463], [5.688, 9.518, 23.991], [2.837, 0.78, 21.981], [2.511, 9.266, 16.07], [0.527, 3.594, 13.364], [3.977, 4.133, 18.286], [9.58, 9.425, 17.347], [3.846, 8.752, 11.933], [6.245, 5.546, 16.301], [6.598, 0.331, 14.07], [9.968, 4.05, 18.102], [7.074, 3.538, 14.74], [5.851, 8.267, 15.081], [1.983, 10.02, 19.598], [3.608, 5.475, 16.207], [9.512, 0.918, 10.59], [2.751, 0.043, 11.963], [9.714, 3.501, 15.251], [3.789, 3.226, 11.587], [6.417, 7.423, 19.562], [10.388, 0.646, 15.722]]}, "structure_after_r2SCAN": {"cell_angstrom": [10.5, 10.5, 29.0], "elements": "O O Si O O Si O O O O Si Si O Si O O Si Si Si O Si O O O Si Si O O O O Si Si O O O O Si O O O O O Si O Si Si O Si O O O O Si O O O O O O O O Si O Si Si Si O O Si O O O O O Hf O O O O O O Hf Hf Hf Hf O Hf Hf O O O O O O O Hf O Hf O O O O O O Hf O Hf Hf O O Hf O Hf O O O O O Hf Hf Hf O O Hf O O O Hf O O O Hf Hf O O Hf O O O O Hf Hf O O Ra Dy O Dy O O O O Ra O O Ra O Dy O Dy Ra O", "tags": "100111001101111001110010100101000110100000010100001100010110011111110101211221212111122111112222212112211222112221221111111122221112212212112222111111111111111111", "positions_angstrom": [[9.595, 1.544, 13.136], [4.109, 6.675, 7.135], [1.584, 4.051, 7.658], [4.667, 1.23, 12.274], [10.202, 5.506, 10.426], [1.342, 5.488, 10.376], [2.352, 7.379, 5.382], [8.678, 5.124, 7.275], [9.183, 9.465, 12.15], [8.704, 3.536, 9.341], [1.629, 8.667, 6.102], [8.877, 4.615, 10.529], [7.221, 1.652, 11.8], [1.423, 8.51, 9.32], [7.628, 9.808, 18.284], [1.655, 8.47, 7.729], [7.398, 9.168, 8.191], [8.831, 1.833, 11.758], [6.122, 0.584, 12.411], [2.398, 9.798, 9.666], [3.836, 0.393, 5.96], [2.869, 3.189, 7.19], [8.232, 6.222, 14.378], [0.127, 3.354, 7.494], [5.123, 8.76, 11.006], [7.943, 5.652, 5.911], [7.91, 9.407, 5.091], [-0.008, 9.028, 9.853], [6.96, 10.434, 7.271], [1.751, 7.048, 9.987], [5.672, 6.67, 7.555], [6.789, 10.482, 5.65], [5.194, 10.15, 5.41], [6.282, 9.584, 11.83], [5.606, 10.513, 16.329], [5.534, 3.272, 6.316], [6.491, 9.868, 15.13], [0.074, 8.82, 5.614], [6.182, 8.06, 8.251], [6.534, 6.389, 6.224], [7.602, 4.289, 5.039], [2.514, 9.981, 5.708], [3.943, 3.288, 5.961], [3.34, 1.557, 10.037], [9.007, 8.393, 5.817], [4.632, 1.289, 16.439], [3.984, 0.674, 7.566], [2.973, 6.073, 6.129], [8.116, 2.613, 6.942], [3.692, 1.853, 5.206], [1.933, 4.688, 11.636], [1.815, 4.451, 9.202], [9.042, 3.619, 7.79], [3.614, 4.779, 5.307], [7.008, 1.477, 5.006], [5.579, 7.242, 10.6], [8.846, 6.849, 5.264], [4.898, 9.809, 9.702], [7.601, 5.562, 10.644], [8.65, 8.45, 7.416], [5.913, 5.393, 8.523], [3.702, 0.271, 9.138], [2.166, 2.167, 12.984], [2.952, 2.538, 14.385], [9.264, 9.808, 10.586], [6.021, 5.711, 10.193], [9.09, 3.516, 11.764], [5.196, 4.617, 10.986], [7.038, 2.917, 5.776], [7.945, 9.536, 9.656], [1.665, 5.462, 6.88], [3.693, 1.253, 15.069], [0.324, 6.153, 23.831], [3.989, 3.678, 13.921], [2.494, 7.972, 19.51], [7.965, 7.894, 21.822], [5.244, 0.899, 22.017], [1.738, 3.054, 15.391], [8.009, 2.642, 23.777], [4.132, 9.473, 20.2], [0.319, 2.653, 23.836], [7.197, 7.158, 15.698], [10.142, 6.511, 15.065], [8.472, 4.141, 19.523], [2.749, 4.443, 19.714], [0.317, 9.656, 23.837], [6.717, 4.394, 23.404], [10.359, 6.333, 18.283], [0.612, 8.213, 18.277], [8.043, 9.492, 15.426], [8.764, 7.155, 17.027], [4.188, 2.836, 20.201], [7.965, 4.392, 21.819], [8.009, 9.639, 23.782], [5.244, 4.399, 22.014], [1.467, 7.904, 23.408], [-0.006, 0.901, 22.02], [3.617, 0.838, 19.636], [2.714, 7.91, 21.821], [0.642, 5.675, 13.702], [3.883, 6.202, 20.226], [7.964, 0.891, 21.824], [5.244, 7.902, 22.016], [9.315, 2.44, 20.277], [10.011, 10.111, 13.965], [-0.008, 7.904, 22.021], [4.129, 2.649, 22.303], [6.715, 7.894, 23.407], [1.34, 10.007, 13.423], [5.434, 2.662, 16.57], [1.465, 0.904, 23.411], [8.014, 6.138, 23.777], [9.38, 2.648, 22.306], [1.744, 2.515, 19.523], [5.568, 2.647, 23.831], [2.76, 9.655, 23.782], [3.494, 7.847, 17.903], [0.805, 5.929, 16.529], [5.566, 3.198, 18.603], [0.425, 0.993, 19.823], [-0.004, 2.62, 16.591], [9.174, 6.013, 19.952], [-0.042, 8.46, 15.139], [7.767, 0.842, 19.468], [2.715, 4.402, 21.818], [2.765, 6.154, 23.772], [2.762, 2.657, 23.78], [9.382, 6.148, 22.305], [6.587, 4.763, 19.236], [3.564, 1.02, 17.616], [1.501, 6.004, 19.394], [9.378, 9.651, 22.308], [6.714, 0.894, 23.408], [9.433, 10.09, 20.181], [5.571, 6.147, 23.828], [4.132, 6.15, 22.3], [7.585, 2.583, 18.404], [-0.006, 4.398, 22.02], [5.727, 1.162, 19.305], [9.958, 1.154, 18.08], [1.47, 4.401, 23.406], [4.128, 9.651, 22.307], [5.567, 9.647, 23.835], [2.715, 0.908, 21.825], [2.409, 9.378, 16.072], [0.402, 3.621, 13.376], [3.849, 4.272, 18.096], [9.483, 9.516, 17.27], [3.813, 8.775, 11.914], [6.088, 5.716, 16.168], [6.531, 0.533, 13.99], [9.873, 4.172, 18.004], [6.879, 3.715, 14.491], [5.796, 8.431, 14.874], [1.871, 10.164, 19.392], [3.447, 5.648, 15.965], [9.48, 0.97, 10.539], [2.708, 0.077, 11.933], [9.544, 3.52, 15.187], [3.675, 3.276, 11.509], [6.252, 7.514, 19.425], [10.416, 0.719, 15.676]]}, "notes_on_the_results": {"known_limit": "Where our DFT code holds a lanthanide's 4f shell in the core, it uses pslibrary's PAW files with an added f projector. That projector was set by agreement with VASP, so a repeat in VASP isn't wholly independent. "}, "run_times": ["melt and quench of 2 cells with the learned potential PET-MAD, 64 runs (162 atoms): 3,016 to 5,166 s each on 4 vCPUs (AMD EPYC, Intel Xeon).", "r²SCAN relaxation in our DFT code, 126 runs (162 atoms): 286 to 3,027 s each on 16 vCPUs (AMD EPYC, Intel Xeon).", "HSE06 single point in our DFT code, 4 runs (162 atoms): 567 to 840 s each on 16 vCPUs (AMD EPYC)."]}